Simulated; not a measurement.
{"formula": "TbNiGa", "space_group": "Pnma", "property": "surface energy and work function", "of": {"face": "(1 0 0)", "terminations": ["Tb, with Tb at 0.28 Å beneath it as cut", "Ga, with Ni at 0.19 Å beneath it as cut"]}, "method": {"name": "r²SCAN on a slab", "program": "our DFT code", "known_error": "In our r²SCAN tests, work functions were 0.2 eV too low on average and up to 0.7 (37 faces of 16 crystals), and five elements' mean surface energies within 21% of measurement; compounds' are untested."}, "notes": ["The slab has no spin, so any moment that Ni would take up at the face is left out.", "The surface stress is rough: in our test on one face of a metal, it went from 0.8 to 1.9 N/m with the mesh and the thickness.", "The cut breaks 19.3 Tb–Ga (2.98 to 3.11 Å), 19.3 Tb–Ni (2.81 to 3.25 Å), 6.4 Ni–Ga (2.62 Å) and 6.4 Tb–Tb (3.52 Å) bonds per nm², for the two new faces together.", "The slab's two sides differ, so its energy and stress are their means, and any pair of numbers is in the order of the terminations.", "The slab is bare and stoichiometric. A learned potential (PET-OMat) chose its cut and starting positions, from which r²SCAN relaxed it, with its middle held. A reconstruction may have been missed, and no other thickness was tried.", "The remaining notes are on the crystal's structure and ground state.", "Tb is calculated as trivalent, with its 4f electrons held in the core, so their moment and levels are left out. Its PAW file is pslibrary's, regenerated with an added f projector that was set by agreement with VASP."], "caution": "The crystal's structure or ground state is in some doubt; see the notes after the results.", "values": {"mean_surface_energy_J_per_m2": 1.5, "work_function_eV": [3.02, 4.42], "mean_tensile_surface_stress_averaged_over_directions_N_per_m": 1.0, "outer_atoms_move_out_from_slab_middle_A": [{"Tb": -0.2}, {"Ga": -0.16}]}, "structure": {"cell": {"a": 6.873, "b": 4.297, "c": 7.222}, "sites": [["Tb", "4c", 0.0205, 0.25, 0.1959], ["Ni", "4c", 0.2952, 0.25, 0.9081], ["Ga", "4c", 0.1765, 0.25, 0.5805]], "relaxed_in": "r²SCAN", "starting_structure": "a calculated one from the Materials Project", "slab": {"atoms": 24, "thickness_A": 13.7, "surface_cell": {"a": 4.3, "b": 7.22, "gamma": 90.0}}}, "ground_state": {"method": "r²SCAN", "program": "our DFT code", "energy_above_hull_meV_per_atom": 0, "magnetic_order_without_4f_moments": "none"}, "notes_on_the_results": {"notes": ["Another cut of this face gives 1.48 J/m², as the mean of its two sides.", "Another cut of this face gives 1.47 J/m².", "The remaining notes are on the crystal's structure and ground state.", "Learned potentials relaxed some other structures of this formula and put them higher, and DFT didn't calculate them, so one may still be lower."]}, "run_times": {"this_property": ["The learned potential PET-OMat, first guess at the structure, which DFT may not use (12 atoms): 7 s on 4 vCPUs (Intel Xeon).", "The learned potential PET-OMat, screening and relaxations of candidate slabs, 3 runs (at most 112 atoms): from 37 s (1 face) to 2.8 min (13 faces) on 16 vCPUs, summing to 4.6 min.", "Our DFT code, r²SCAN relaxation in a fixed cell, 6 runs (cell with vacuum): from 25 s (24 atoms, 45 k-points, 5 steps) to 1.7 min (48 atoms, 27 k-points, 5 steps) on 16 vCPUs, summing to 5.9 min.", "Our DFT code, r²SCAN single point, 3 runs: from 66 s (12 atoms, 1,040 k-points) to 7.1 min (36 atoms, 78 k-points, cell with vacuum) on 4 vCPUs, summing to 12 min.", "Our DFT code, r²SCAN single point, 7 runs: from 29 s (12 atoms, 936 k-points) to 2.0 min (48 atoms, 52 k-points, cell with vacuum) on 16 vCPUs, summing to 8.4 min.", "Together these used 5.8 vCPU-hours.", "These runs were for 6 cuts of its faces together."]}}